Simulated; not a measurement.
{"formula": "CrRh4AgGa2", "space_group": "P4/mmm", "property": "magnetic ground state among collinear orders", "method": {"name": "r²SCAN", "program": "dft", "known_error": "On metals of V to Ni other than oxides and halides in our tests, it told rightly whether a magnet has a net moment or is an antiferromagnet in 82 of 96, made strong magnets' net moments 14% too large on average, and gave moments to 13 of 22 that have no magnetic order. Its competing phases and elements may have used any of our builds. Put on one zero, their energies agreed within 0.13 meV per atom in nine of ten, but about one magnetic run in fifty ended in another state."}, "notes": ["The moments are spins alone, and a site's is that within a sphere whose radius is about 0.4 of its atom's shortest bond.", "r²SCAN puts the magnetic metals Cr, Fe and Co too low in energy beside many of their compounds, so one that has been made can seem unstable, most of all where that element is among its competing phases.", "Plain r²SCAN's moments in the antiferromagnetic metals that we tested were about right where the measured ones are large, but 1 to 2 μB too high where those are about 2 μB or less. Plain r²SCAN also gives moments, small or large, to many metals that have no magnetic order."], "caution": "Some of these results are doubtful; see the notes after them.", "values": {"magnetic_order": "antiferromagnetic", "kind_of_order_is_decided_in_this_method": true, "net_moment_μB_per_formula_unit": 0.0, "site_moments_μB": {"Cr": [2.57, -2.57]}, "list_of_orders": [{"order": "the ground state's order (spins opposed in all of the Cr–Cr pairs at 4.24 Å and none at 6.25 Å)", "energy_meV_per_magnetic_atom": -27}, {"order": "spins opposed in half of the Cr–Cr pairs at 4.24 Å and none at 6.25 Å", "energy_meV_per_magnetic_atom": -25}, {"order": "spins opposed in half of the Cr–Cr pairs at 4.24 Å and all at 6.25 Å", "energy_meV_per_magnetic_atom": -18.6}, {"order": "spins opposed in none of the Cr–Cr pairs at 4.24 Å and all at 6.25 Å", "energy_meV_per_magnetic_atom": -14.3}, {"order": "parallel spins", "energy_meV_per_magnetic_atom": 0}]}, "structure": {"cell": {"a": 4.224, "c": 6.286}, "sites": [["Cr", "1a", 0, 0, 0], ["Rh", "4i", 0, 0.5, 0.2347], ["Ag", "1d", 0.5, 0.5, 0.5], ["Ga", "1b", 0, 0, 0.5], ["Ga", "1c", 0.5, 0.5, 0]], "relaxed_in": "r²SCAN", "starting_structure": "a calculated one from the Open Quantum Materials Database"}, "ground_state": {"method": "r²SCAN", "program": "dft", "energy_above_hull_meV_per_atom": 73}, "notes_on_the_results": {"notes": ["By their coarse meshes of k-points, the list's energies can be several meV off.", "Spins are opposed in all of the Cr–Cr pairs at 4.22 Å and in none at 5.97 Å. The spins form alternating (110) layers, 3.0 Å apart.", "This is the lowest state found from seven collinear starts. The list's distances and energies, per Cr, are from rougher runs with fewer k-points, on the structure relaxed from parallel spins. With the two compared states relaxed and with the full k-points, this state lies 22 meV per Cr below parallel spins. The list leaves out further states, from −9.5 up."]}}